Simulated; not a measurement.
{"formula": "Rb3YAc2Te6", "space_group": "C2/m", "property": "electric field gradients and quadrupole couplings", "method": {"name": "r²SCAN+rVV10", "program": "dft", "known_error": "In our tests on 74 crystals, 83 quadrupole couplings of various elements lay typically 10% from the measured ones, and within 25% four times in five, though small ones can be far off."}, "notes": ["The gradients are for atoms at rest. Vzz is the tensor's principal value of largest size. A coupling is the size of eQVzz/h, for the isotope's tabulated quadrupole moment Q (Stone, IAEA, INDC(NDS)-0833, 2021). A site's number counts its element's sites in the structure's order.", "Spin–orbit coupling is left out, which can move the gradients at and beside Te. In our tests it moved some heavy elements' by next to nothing, and Bi's in Bi₂Se₃ by over half.", "We haven't compared a gradient at Ac with measurement, so the known error doesn't cover it.", "The remaining notes are on the crystal's structure and ground state.", "The gap in r²SCAN+rVV10 is typically 20 to 30% too narrow, by our tests.", "With spin–orbit coupling a gap in r²SCAN+rVV10 is usually too narrow, so it needn't be nearer the real one than the gap without."], "values": {"sites": {"Rb1": {"Vzz_1e21_V_per_m2": -2.92, "asymmetry": 0.37, "Vzz_axis": "at 40° to its shortest bond (to Te)", "isotope": "87Rb", "quadrupole_coupling_size_MHz": 9.43, "highest_NQR_line_MHz": 4.82}, "Rb2": {"Vzz_1e21_V_per_m2": -2.55, "asymmetry": 0.03, "Vzz_axis": "at 36° to its shortest bond (to Te)", "isotope": "87Rb", "quadrupole_coupling_size_MHz": 8.23, "highest_NQR_line_MHz": 4.11}, "Y": {"Vzz_1e21_V_per_m2": 0.063, "asymmetry": 0.19}, "Ac": {"Vzz_1e21_V_per_m2": 6.01, "asymmetry": 0.03}, "Te1": {"Vzz_1e21_V_per_m2": 5.03, "asymmetry": 0.05}, "Te2": {"Vzz_1e21_V_per_m2": 4.87, "asymmetry": 0.04}}}, "structure": {"cell": {"a": 8.195, "b": 14.195, "c": 8.876, "beta": 107.99}, "sites": [["Rb", "2a", 0, 0, 0], ["Rb", "4g", 0, 0.3286, 0], ["Y", "2d", 0, 0.5, 0.5], ["Ac", "4h", 0, 0.166, 0.5], ["Te", "4i", 0.2561, 0, 0.7125], ["Te", "8j", 0.2279, 0.3422, 0.7108]], "relaxed_in": "r²SCAN+rVV10", "starting_structure": "a calculated one from the Alexandria database"}, "ground_state": {"method": "r²SCAN+rVV10", "program": "dft", "energy_above_hull_meV_per_atom": 11, "magnetic_order": "none"}, "run_times": {"this_property": ["r²SCAN+rVV10 single point with electric field gradients (12 atoms, 100 k-points): 15 s on 16 vCPUs (Intel Xeon)."]}}